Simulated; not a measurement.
{"formula": "Y2MgC", "space_group": "P6_3/mmc", "property": "optical response and colour of a metal", "method": {"name": "r²SCAN", "program": "dft", "known_error": "In our tests on 21 metals, its reflectance near 633 nm missed the measured one by 4 percentage points in the median, but by 19 to 28 in copper, TiN and AuAl₂, and in an earlier test by 38 in VN."}, "notes": ["The spectrum is that of independent particles, without local fields or spin–orbit coupling. The free electrons' damping isn't calculated, but taken as 0.1 eV. The transitions between bands are smeared by 0.1 eV, and their lifetimes, which would smooth peaks and dips, are left out.", "A reflectance is a flat surface's at normal incidence, and the colour is that of its mirror reflection in daylight. They and ε are means over polarisations. The film is free-standing and has that mean ε, and the sunlight is AM1.5G. The sphere is far smaller than the wavelength, and a value for a range is a mean over photon energy.", "These are the figures of the magnetic order that is given, and can change much with that order. The plasma energy and colour can be far off if the moments are false.", "The lowest plasmon is taken as the first energy at which ε₁ rises through zero with an ε₂ under 2, or under 5 if that zero is sharp. The strongest peak of energy loss can lie far higher. Over 8 eV ε₁ often grazes zero, so the plasmon can be many eV wide, and another zero could have counted. Its energy hasn't been tested against measurement."], "caution": "The crystal's structure or ground state is in some doubt; see the notes after the results.", "structure": {"cell": {"a": 3.585, "c": 17.239}, "sites": [["Y", "4f", "1/3", "2/3", 0.5783], ["Mg", "2c", "1/3", "2/3", 0.25], ["C", "2a", 0, 0, 0]], "relaxed_in": "r²SCAN", "starting_structure": "a calculated one from the Alexandria database"}, "values": {"unscreened_plasma_energy_of_free_electrons_eV": 1.77, "least_unscreened_plasma_energy_over_polarisations_eV": 1.34, "polarisation_of_plasmon_and_onset": "across c", "lowest_plasmon_eV": 12.3, "interband_onset_eV": null, "reflectance_percent": {"450 nm": 35, "550 nm": 45, "633 nm": 50, "650 nm": 50}, "permittivity_at_633_nm": {"ε1": 0.52, "ε2": 12}, "interband_ε2": {"0.5 eV": 62, "0.75 eV": 63, "1 eV": 27, "1.25 eV": 14, "1.5 eV": 12, "2 eV": 12, "3 eV": 7.2, "5 eV": 5.3}, "colour_CIELAB": {"L*": 73, "a*": 2, "b*": 11, "C*": 11}, "sunlight_absorbed_by_an_opaque_piece_percent": 48, "daylight_through_a_10_nm_film_percent": 41, "width_of_hyperbolic_range_eV": 0.0, "absorption_of_a_small_sphere_in_water_um2_per_um3": {"400 to 700 nm": 28, "700 to 1350 nm": 8.1}, "mean_interband_ε2_from_800_to_2500_nm": 35}, "ground_state": {"method": "r²SCAN", "program": "dft", "energy_above_hull_meV_per_atom": 27, "magnetic_order": "antiferromagnetic"}, "notes_on_the_results": {"notes": ["The free electrons' plasma energy is 1.77 eV (2.0 across c and 1.3 along c). The plasmon is given for light polarised across c, where the crystal conducts best. That polarisation's ε₁ first rises through zero at 0.18 eV, but with an ε₂ of 81 that is too damped to count as a plasmon. The lowest zero that is sharp, or has little loss, is the plasmon at 12.30 eV. By axis, the lowest plasmons are: none under 8 eV (a zero at 0.18 eV is too damped) across c and 6.28 eV (a zero at 0.14 eV is too damped) along c.", "Up to 8 eV, the mean ε₂ of the transitions between bands has local peaks of 68 at 0.6 eV and 7.1 at 3.7 eV. For light polarised across c, the ε₂ of the transitions between bands is already over 1 at 0.3 eV, the lowest energy that is looked at, so no onset is given. A clear window, in which it stays under 1 just above the plasmon, is looked for only where the plasmon lies under 5 eV.", "At 633 nm, by axis, ε is −3.4 + 7.7i across c and 8.4 + 21i along c.", "Between 0.5 and 5 eV, a small sphere of it in water absorbs with its most prominent peak at 3.24 eV, where its cross-section for each volume is 44 μm² per μm³ and ε is −0.14 + 5.3i. By 5 eV that cross-section has risen further, to 67. The sphere's plasmon needs ε₁ near −3.5 and a small ε₂.", "From 4.19 eV to 5.32 eV, ε₁ is negative for one polarisation and positive for another, and that is the widest of several such stretches. But to count as hyperbolic it has to be larger in size than ε₂ in both, and no such range is 0.05 eV wide. Within that stretch it comes nearest at 5.19 eV, where ε is −0.45 + 4.6i across c and 0.72 + 7.1i along c.", "The remaining notes are on the crystal's structure and ground state.", "Only some starts reach its moments, and DFT often gives such a metal moments that the real one lacks, so this one's may not be real."]}, "run_times": {"this_property": ["r²SCAN single point with independent-particle optics (8 atoms, 588 k-points, 111 bands, k·p interpolation between the k-points, spin-polarised): 43 s on 16 vCPUs (AMD EPYC)."]}}